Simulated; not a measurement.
{"series": "The residual resistivity of metals with Ar on sites of the host, about 6 for each 100 of all the crystal's sites", "what_changes": "the host", "about": "These values are gathered from the members' own records, and the series may have further members that aren't given here. A pair of members is compared in the methods that have both. The methods disagree on it if two put it in opposite orders, each by more than any stated margin, and it's otherwise too close to tell if one is within that margin. Signs are counted likewise. A percentage is null where the mean size is within the margin. Agreement between methods doesn't show that they're right.", "quantities": [{"quantity": "the residual resistivity, in µΩ·cm", "methods_and_checks": ["The Kubo–Greenwood formula on plane-wave DFT in VASP, with our own extrapolation from an added scattering rate η to none, in three random supercells of about 200 sites, with their atoms at rest after relaxations by a learned potential and then PBEsol. The cells' scatter leaves a value unsure by several per cent or more, in all the methods alike, so close members' order is unsure. We didn't calculate whether a crystal would hold so much disorder. We compared about 680 of our results with about 3 defects for each 100 sites, in PBEsol, with the dilute limit by another method and program, which they needn't match exactly. In hosts with ample carriers, about 530 defects with no spin gave a median of 0.99 times that limit, with four fifths between 0.78 and 1.22 times, and all between 0.3 and 2.5. Another 70 weak scatterers, whose limit is under 5 µΩ·cm, gave 0.8 to 2.3 times, and 34 that were run with spin 0.2 to 1.9. In semimetals and other hosts with few carriers, 46 gave 0.1 to 3.3 times. That leaves out the cases that we call unresolved and ten whose guests lay in another place, and no larger amount was compared. The functionals share these errors, so their spread is no bound on them. This method narrowly passed its lab check on crystals. r²SCAN (or PBEsol, for three with moments) was off by a factor of 1.32 on average, where our limit for passing is 1.35, against the measured residual resistivities of 21 crystals with 2 to 26% of vacancies or solutes. It gave 0.6 to 1.3 times the measured value, but 3.5 times for one nitride whose perfect crystal is unstable. It put in the right order all ten pairs that differ only in amount, and whose measured values differ by over 20%. None had interstitials or exchanged atoms, and none was of NiAl, TiN, Ru, Mo, Rh or Ir."], "members": [{"member": "Cu (fcc), with 5.8 for each 100 of all its sites", "note": "In the relaxation up to 67% of a cell's atoms on sites moved by over 0.6 Å, so the lattice has partly rebuilt itself, and the name says only how it began. A cell changed its shape by 12%, which a film's surroundings might not allow.", "r²SCAN": 31.8, "PBEsol": 31.1, "LDA": 30.9}, {"member": "Al (fcc), with 5.8 for each 100 of all its sites", "note": "In the relaxation up to 61% of a cell's atoms on sites moved by over 0.6 Å, so the lattice has partly rebuilt itself, and the name says only how it began. A cell changed its shape by 12%, which a film's surroundings might not allow.", "r²SCAN": 35.9, "PBEsol": 33.2, "LDA": 32.8}, {"member": "Ir (fcc), with 5.8 for each 100 of all its sites", "r²SCAN": 29.6, "PBEsol": 29.3, "LDA": 29.0}, {"member": "Mo (bcc), with 6.0 for each 100 of all its sites", "r²SCAN": 51.6, "PBEsol": 48.6, "LDA": 47.6}, {"member": "Rh (fcc), with 5.8 for each 100 of all its sites", "r²SCAN": 22.9, "PBEsol": 22.8, "LDA": 22.7}, {"member": "Ru (hcp), with 6.2 for each 100 of all its sites", "r²SCAN": 55.9, "PBEsol": 55.4, "LDA": 54.9}, {"member": "Ta (bcc), with 6.0 for each 100 of all its sites", "note": "In the relaxation up to 12 of a cell's atoms on sites moved by over 0.6 Å, so many of its defects may have changed their form, and the name says only how they began.", "r²SCAN": 47.1, "PBEsol": 44.3, "LDA": 43.2}, {"member": "W (bcc), with 6.0 for each 100 of all its sites", "note": "Spin–orbit coupling, which these values lack, raised the resistivity of a lone defect of their sort by 55% in our other runs.", "r²SCAN": 78.4, "PBEsol": 71.1, "LDA": 67.4}], "agreement": {"margin": 2.0, "all methods": {"on_each_member's_sign": {"agree": 8, "disagree": 0}, "on_each_pair's_order": {"agree": 26, "disagree": 0, "too_close_to_tell": 2}}, "PBEsol against r²SCAN": {"on_each_member's_sign": {"agree": 8, "disagree": 0}, "on_each_pair's_order": {"agree": 27, "disagree": 0, "too_close_to_tell": 1}, "mean_difference": -2.18, "mean_absolute_difference_as_percent_of_the_mean_size": 4.9, "mean_absolute_difference_in_changes_between_members_as_percent_of_their_mean_size": 12.3}, "LDA against r²SCAN": {"on_each_member's_sign": {"agree": 8, "disagree": 0}, "on_each_pair's_order": {"agree": 26, "disagree": 0, "too_close_to_tell": 2}, "mean_difference": -3.09, "mean_absolute_difference_as_percent_of_the_mean_size": 7.0, "mean_absolute_difference_in_changes_between_members_as_percent_of_their_mean_size": 17.6}}}]}